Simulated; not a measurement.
{"formula": "HfBi", "space_group": "P2_13", "property": "electric field gradients and quadrupole couplings", "method": {"name": "r²SCAN", "program": "dft", "known_error": "In our tests on 74 crystals, 83 quadrupole couplings of various elements lay typically 10% from the measured ones, and within 25% four times in five, though small ones can be far off."}, "notes": ["The gradients are for atoms at rest. Vzz is the tensor's principal value of largest size. A coupling is the size of eQVzz/h, for the isotope's tabulated quadrupole moment Q (Stone, IAEA, INDC(NDS)-0833, 2021, and for Bi arXiv:2503.19488). The gradients are calculated with harder PAW data than usual, which can change the gradients at elements other than Bi by about a tenth.", "Spin–orbit coupling is left out, which can move the gradients at and beside Hf and Bi. In our tests it moved some heavy elements' by next to nothing, and Bi's in Bi₂Se₃ by over half."], "caution": "Some of these results are doubtful; see the notes after them.", "structure": {"cell": {"a": 5.758}, "sites": [["Hf", "4a", 0.1067, 0.1067, 0.1067], ["Bi", "4a", 0.4061, 0.4061, 0.4061]], "relaxed_in": "r²SCAN", "starting_structure": "a guess, made by putting other elements into another crystal's structure, and relaxing or resizing it with learned potentials"}, "values": {"sites": {"Hf": {"Vzz_1e21_V_per_m2": 8.15, "asymmetry": 0.0, "isotope": "177Hf", "quadrupole_coupling_size_MHz": 664, "highest_NQR_line_MHz": 142}, "Bi": {"Vzz_1e21_V_per_m2": -13.7, "asymmetry": 0.0, "Vzz_axis": "along ⟨111⟩ (towards a neighbouring Hf)", "isotope": "209Bi", "quadrupole_coupling_size_MHz": 140, "highest_NQR_line_MHz": 23.3}}}, "ground_state": {"method": "r²SCAN", "program": "dft", "energy_above_hull_meV_per_atom": 23, "magnetic_order": "none"}, "notes_on_the_results": {"notes": ["Among the atoms of Bi, Vzz lies along 4 different directions.", "By Löwdin's projections, Bi's p orbital along the axis of Vzz holds 1.19 electrons, and the two across it 1.16 each on average. These counts move charge from anions to cations, so they compare only between sites with like neighbours, and to about 0.03 electron. In our tests an imbalance of under 0.2 electron followed the gradient poorly.", "At Hf, a coarser mesh of k-points may change the gradient by up to a quarter, or by 0.04 × 10²¹ V/m² where it is small.", "The remaining notes are on the crystal's structure and ground state.", "The crystal lies 23 meV per atom above another structure of this formula, one from the Materials Project in space group Cmcm."]}, "run_times": {"this_property": ["r²SCAN single point with electric field gradients (8 atoms, 2,000 k-points, 800 eV cutoff): 29 s on 16 vCPUs (AMD EPYC).", "r²SCAN single point with electric field gradients (8 atoms, 1,024 k-points, 800 eV cutoff): 81 s on 4 vCPUs (AMD EPYC).", "r²SCAN single point (8 atoms, 432 k-points): 23 s on 4 vCPUs (AMD EPYC).", "Together these used 15 vCPU-minutes."]}}